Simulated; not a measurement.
{"formula": "La5InSe8", "space_group": "I-4", "property": "electric field gradients and quadrupole couplings", "method": {"name": "r²SCAN+rVV10", "program": "dft", "known_error": "In our tests on 74 crystals, 83 quadrupole couplings of various elements lay typically 10% from the measured ones, and within 25% four times in five, though small ones can be far off."}, "notes": ["The gradients are for atoms at rest. Vzz is the tensor's principal value of largest size. A coupling is the size of eQVzz/h, for the isotope's tabulated quadrupole moment Q (Stone, IAEA, INDC(NDS)-0833, 2021). A site's number counts its element's sites in the structure's order.", "Spin–orbit coupling is left out, which can move the gradients at and beside In. In our tests it moved some heavy elements' by next to nothing, and Bi's in Bi₂Se₃ by over half."], "caution": "The crystal's structure or ground state is in some doubt; see the notes after the results.", "values": {"sites": {"La1": {"Vzz_1e21_V_per_m2": 2.29, "asymmetry": 0.0, "isotope": "139La", "quadrupole_coupling_size_MHz": 11.4, "highest_NQR_line_MHz": 2.44}, "La2": {"Vzz_1e21_V_per_m2": 6.52, "asymmetry": 0.56, "isotope": "139La", "quadrupole_coupling_size_MHz": 32.5, "highest_NQR_line_MHz": 6.73}, "In": {"Vzz_1e21_V_per_m2": 3.48, "asymmetry": 0.0, "Vzz_axis": "along c", "isotope": "115In", "quadrupole_coupling_size_MHz": 65.0, "highest_NQR_line_MHz": 10.8}, "Se1": {"Vzz_1e21_V_per_m2": -3.23, "asymmetry": 0.53}, "Se2": {"Vzz_1e21_V_per_m2": -3.94, "asymmetry": 0.59}}}, "structure": {"cell": {"a": 9.14, "c": 9.047}, "sites": [["La", "2a", 0, 0, 0], ["La", "8g", 0.1323, 0.248, 0.6203], ["In", "2c", 0, 0.5, 0.25], ["Se", "8g", 0.075, 0.3196, 0.9396], ["Se", "8g", 0.0769, 0.1666, 0.2998]], "relaxed_in": "r²SCAN+rVV10", "starting_structure": "a guess, made by putting other elements into another crystal's structure, and relaxing or resizing it with learned potentials"}, "ground_state": {"method": "r²SCAN+rVV10", "program": "dft", "energy_above_hull_meV_per_atom": 16, "magnetic_order": "none"}, "notes_on_the_results": {"notes": ["By Löwdin's projections, In's p orbital along the axis of Vzz holds 0.36 electrons, and the two across it 0.40 each on average. These counts move charge from anions to cations, so they compare only between sites with like neighbours, and to about 0.03 electron. In our tests an imbalance of under 0.2 electron followed the gradient poorly.", "The remaining notes are on the crystal's structure and ground state.", "At its size, the gap in r²SCAN+rVV10 is typically 20 to 40% too narrow, by our tests, and can be under half the real one."]}, "run_times": {"this_property": ["r²SCAN+rVV10 single point with electric field gradients (14 atoms, 96 k-points): 39 s on 4 vCPUs (AMD EPYC).", "r²SCAN+rVV10 single point (14 atoms, 96 k-points): 45 s on 4 vCPUs (AMD EPYC).", "Together these used 5.6 vCPU-minutes."]}}